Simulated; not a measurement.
{"formula": "Na2Ni(SO4)2·4H2O", "space_group": "P2_1/c", "property": "magnetic ground state among collinear orders", "method": {"name": "r²SCAN+U (U = 2.4 eV on Ni)", "program": "dft", "known_error": "On oxides and halides with a U in our tests, it told rightly whether a magnet has a net moment or is an antiferromagnet in 158 of 184, missed measured ordered moments by 0.3 μB on average, and gave an order to 10 of 11 that really have none. Its competing phases and elements may have used one too. Put on one zero, their energies agreed within 0.13 meV per atom in nine of ten, but about one magnetic run in fifty ended in another state."}, "notes": ["The moments are spins alone, and a site's is that within a sphere whose radius is about 0.4 of its atom's shortest bond.", "In our tests on oxides of divalent Mn or Ni, the gap in r²SCAN with a U was mostly too narrow, by up to 1.8 eV."], "caution": "Some of these results are doubtful; see the notes after them.", "structure": {"cell": {"a": 5.468, "b": 8.162, "c": 11.006, "beta": 99.78}, "sites": [["Na", "4e", 0.1215, 0.0726, 0.3637], ["Ni", "2a", 0, 0, 0], ["H", "4e", 0.2361, 0.7249, 0.0122], ["H", "4e", 0.2208, 0.6364, 0.3432], ["H", "4e", 0.2308, 0.0551, 0.8202], ["H", "4e", 0.3233, 0.6925, 0.637], ["S", "4e", 0.3771, 0.2146, 0.6365], ["O", "4e", 0.1211, 0.5354, 0.336], ["O", "4e", 0.1736, 0.7126, 0.5764], ["O", "4e", 0.2113, 0.0846, 0.5796], ["O", "4e", 0.3207, 0.1272, 0.0718], ["O", "4e", 0.3571, 0.2314, 0.7696], ["O", "4e", 0.3589, 0.6737, 0.87]], "relaxed_in": "r²SCAN+U (U = 2.4 eV on Ni)", "starting_structure": "a measured one from the Crystallography Open Database"}, "values": {"magnetic_order": "ferromagnetic", "kind_of_order_is_decided_in_this_method": false, "net_moment_μB_per_formula_unit": 2.0, "magnetisation_T": 0.096, "site_moments_μB": {"Ni": 1.74}, "list_of_orders": [{"order": "spins opposed in all of the Ni–Ni pairs at 5.47 Å and all at 6.85 Å", "energy_meV_per_magnetic_atom": -0.1}, {"order": "spins opposed in none of the Ni–Ni pairs at 5.47 Å and all at 6.85 Å", "energy_meV_per_magnetic_atom": -0.1}, {"order": "spins opposed in all of the Ni–Ni pairs at 5.47 Å and half at 6.85 Å", "energy_meV_per_magnetic_atom": 0.0}, {"order": "spins opposed in none of the Ni–Ni pairs at 5.47 Å and half at 6.85 Å", "energy_meV_per_magnetic_atom": 0.0}, {"order": "parallel spins", "energy_meV_per_magnetic_atom": 0}]}, "ground_state": {"method": "r²SCAN+U", "program": "dft", "energy_above_hull_meV_per_atom": 0}, "notes_on_the_results": {"notes": ["By their coarse meshes of k-points, the list's energies can be several meV off.", "The lowest orders that were compared lie within 1 meV per magnetic atom of each other, so in this method the crystal would order only below about 10 K, if at all, unless other pairs of spins couple more strongly.", "The magnetic order is undecided, since the lowest states are too close to rank with confidence. One of them has opposed spins and no net moment, and the values are for another.", "No state is clearly lower than this one, of those found from seven collinear starts. The list's distances and energies, per Ni, are from rougher runs with fewer k-points, on the structure relaxed from parallel spins. With the two compared states relaxed and with the full k-points, the lowest of them lies 0.1 meV per Ni below this state, which is too little to count. In the rougher runs, an opposed order at −0.1 meV per Ni has a gap in r²SCAN+U that is 0.05 eV wider than parallel spins'. The list leaves out further states, from 0.0 up."]}}